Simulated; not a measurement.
{"formula": "Ba2ZnAsN", "space_group": "P2_1/m", "property": "electronic permittivity and Born charges", "method": {"name": "HSE06 perturbation theory, with the ions held, on the structure from r²SCAN+rVV10", "program": "dft", "known_error": "In our tests of HSE06 on 19 crystals without moments, the electronic permittivity was typically 2% from the measured one, and at worst 35% too low."}, "notes": ["The indices and the reflectance, at normal incidence, hold well below the gap and above the vibrations, and the polarisability is by Clausius and Mossotti's relation. A single permittivity is a mean over directions, and the single index and the reflectance follow from the mean electronic permittivity. The principal indices are listed lowest first, and the birefringence is their spread.", "Tensors have x along a and y in the plane of a and b, and a Born tensor is that of the atom at its site's listed position, with a row for each direction of the field. An element's sites are numbered in the structure's order.", "The structure's stability wasn't tested in HSE06."], "caution": "Some of these results are doubtful; see the notes after them.", "values": {"electronic_permittivity": 7.54, "refractive_index": 2.75, "principal_refractive_indices": [2.531, 2.676, 3.008], "birefringence": 0.477, "reflectance_below_the_gap": 0.217, "electronic_polarisability_Å3_per_formula_unit": 21.0, "electronic_permittivity_tensor": [[7.01, 0, 0.31], [0, 9.05, 0], [0.31, 0, 6.56]], "born_charges_e": [{"site": "Ba1", "mean": 2.61, "tensor": [[2.37, 0, -0.11], [0, 2.7, 0], [-0.18, 0, 2.76]]}, {"site": "Ba2", "mean": 2.74, "tensor": [[2.9, 0, 0.23], [0, 2.45, 0], [0.24, 0, 2.87]]}, {"site": "Zn", "mean": 1.41, "tensor": [[1.4, 0, 0.57], [0, 2.64, 0], [0.59, 0, 0.18]]}, {"site": "As", "mean": -3.02, "tensor": [[-2.63, 0, -0.03], [0, -4.0, 0], [-0.01, 0, -2.44]]}, {"site": "N", "mean": -3.73, "tensor": [[-4.04, 0, -0.66], [0, -3.8, 0], [-0.63, 0, -3.36]]}]}, "structure": {"cell": {"a": 7.117, "b": 4.17, "c": 9.127, "beta": 108.38}, "sites": [["Ba", "2e", 0.1846, 0.25, 0.379], ["Ba", "2e", 0.2083, 0.25, 0.9636], ["Zn", "2e", 0.5405, 0.25, 0.7502], ["As", "2e", 0.6603, 0.25, 0.3015], ["N", "2e", 0.8237, 0.25, 0.8279]], "relaxed_in": "r²SCAN+rVV10", "starting_structure": "a calculated one from the Alexandria database"}, "ground_state": {"method": "r²SCAN+rVV10", "program": "dft", "energy_above_hull_meV_per_atom": 0, "magnetic_order": "none"}, "notes_on_the_results": {"notes": ["Where the gap without exact exchange is narrow or closed, as it is here, HSE06's electronic permittivity can be far off.", "The remaining notes are on the crystal's structure and ground state.", "At its size, the gap in r²SCAN+rVV10 is typically 20 to 40% too narrow, by our tests, and can be under half the real one."]}, "run_times": {"this_property": ["HSE06 single point (10 atoms, 36 k-points): 19 s on 16 vCPUs (Intel Xeon).", "HSE06 DFPT permittivity and Born charges with their ground state (10 atoms, 36 k-points, 672-point k-mesh for the field's response in a reduced basis, 1,120-point k-mesh for the sum of the electric susceptibility, 12-point k-mesh for the exact exchange in that response): 41 min on 32 vCPUs (Intel Xeon).", "Together these used 22 vCPU-hours."]}}